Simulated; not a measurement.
{"formula": "Nb2AlC", "space_group": "P6_3/mmc", "property": "a first look at the phonon spectrum and its stability", "method": {"name": "harmonic phonons in a learned potential, starting from the crystal as relaxed in r²SCAN", "program": "the learned potential PET-OMAD", "settings": {"potential": "PET-OMAD"}, "run_in": "PET-OMAD", "by_quantity": ["standard entropy: PET-OMAD, harmonic, on a structure that the potential relaxed and DFT didn't, at 298 K", "heat capacity: PET-OMAD, harmonic, at constant volume, on a structure that the potential relaxed and DFT didn't, at 298 K", "highest phonon at Γ without LO–TO splitting: PET-OMAD, harmonic, on a structure that the potential relaxed and DFT didn't"], "in_general": "The potential, and not DFT, relaxes the crystal. Force constants come from moving each atom in a supercell. A potential has no electric fields or spins, so the LO–TO splitting is missing. In PET-MAD, 14 of 217 non-magnetic crystals known at room temperature have imaginary modes, and nine in ten of the stable ones' entropies lie within 8% of measured ones (CRC Handbook; Robie and Hemingway, 1995). The potential gives the forces, and no DFT is run. Our own scripts relax the crystal, and find the force constants and frequencies at the calculated wavevectors. phonopy interpolates, and the scripts sum over its modes."}, "notes": ["Dispersion: every mode's frequency in cm⁻¹ along three lines from Γ, in the reciprocal axes of the conventional cell, up to the wave that doubles the primitive cell. A point with * is interpolated."], "structure": {"cell": {"a": 3.104, "c": 13.954}, "sites": [["Nb", "4f", "1/3", "2/3", 0.5894], ["Al", "2c", "1/3", "2/3", 0.25], ["C", "2a", 0, 0, 0]], "relaxed_in": "r²SCAN", "starting_structure": "a calculated one from the Materials Project"}, "values": {"has_no_imaginary_phonon_by_a_learned_potential": true, "lowest_optical_phonon_at_Γ_(negative_if_imaginary)_by_a_learned_potential_in_cm⁻¹": 80, "highest_phonon_at_Γ_without_the_LO_shift_by_a_learned_potential_in_cm⁻¹": 648, "lowest_phonon_among_the_waves_that_double_the_cell_(negative_if_imaginary)_by_a_learned_potential_in_cm⁻¹": 51, "most_imaginary_phonon_(negative_or_0_if_there_is_none)_by_a_learned_potential_in_cm⁻¹": 0, "top_of_the_phonon_spectrum_by_a_learned_potential_in_cm⁻¹": 654, "mean_phonon_frequency_by_a_learned_potential_in_cm⁻¹": 316, "ratio_of_the_lowest_phonon_gap's_upper_edge_to_its_lower_(1_if_there_is_no_gap)_by_a_learned_potential": 1.26, "zero-point_energy_by_a_learned_potential_in_meV_per_atom": 58.7, "vibrational_entropy_at_298_K_by_a_learned_potential_in_J/(K·mol_of_atoms)": 21.5, "harmonic_heat_capacity_at_298_K_by_a_learned_potential_in_J/(K·mol_of_atoms)": 20.1}, "notes_on_the_results": {"notes": ["Harmonic phonons in the learned potential PET-OMAD, which learned PBEsol, from moving each atom in a supercell at least 10 Å across. The potential itself relaxed the crystal, to 14.34 Å³ per atom, and every value here is for that structure, which DFT didn't relax.", "Stability: no mode is imaginary at the wavevectors that were calculated, and the interpolation finds none between them, though it can miss a weak instability to a uniform strain.", "At Γ the optical modes are at 80 (×2), 124, 145 (×2), 178 (×2), 184 (×2), 194 (×2), 208, 253, 341, 342, 615, 616, 644 (×2) and 648 (×2) cm⁻¹. The whole spectrum's top is 654 cm⁻¹.", "On the zone's boundary, where a wave doubles the cell, the lowest mode at each point is 51 cm⁻¹ at A, 155 cm⁻¹ at M and 158 cm⁻¹ at L. The softest has 86% of its kinetic energy on Nb, and moves the atoms mostly perpendicular to c.", "Branches, with each element's share of their kinetic energy: 16 from 0 to 269 cm⁻¹ (72% Nb, 26% Al); 2 from 338 to 342 cm⁻¹ (90% Al); 2 from 598 to 618 cm⁻¹ (95% C); 4 from 640 to 654 cm⁻¹ (97% C). The widest gap between them spans 256 cm⁻¹. The lowest gap runs from 269 to 338 cm⁻¹, and the frequency of its upper edge is 1.26 times that of its lower edge.", "The mean frequency is 316 cm⁻¹. By element it is 205 for Nb, 237 for Al and 616 for C. At 298 K the root-mean-square displacement along one axis, averaged over all directions, is 0.054 Å for Nb, 0.085 Å for Al and 0.062 Å for C.", "The zero-point energy is 58.7 meV per atom, and the vibrational free energy, with it, is 29 meV per atom at 298 K, −64 at 600 K and −245 at 1000 K. At 298 K the entropy is 21.5 and the heat capacity at constant volume 20.1 J/(K·mol of atoms), which is 81% of 3R. These leave out anharmonicity, thermal expansion and any part of the electrons or spins.", "Along (ζ, 0, 0), ζ = 0: 0 (×3), 80 (×2), 124, 145 (×2), 178 (×2), 184 (×2), 194 (×2), 208, 253, 341, 342, 615, 616, 644 (×2), 648 (×2); ζ = 1/8*: 61, 67, 99, 101, 102, 111, 148, 174, 180, 181, 186, 186, 197, 203, 221, 254, 340, 341, 616, 618, 643, 645, 647, 648; ζ = 1/4*: 105, 114, 129, 139, 155, 161, 179, 186, 188, 190, 195, 204, 206, 224, 244, 260, 338, 339, 614, 617, 642, 646, 647, 649; ζ = 3/8*: 139, 147, 160, 174, 174, 177, 195 (×2), 198, 208, 218, 218, 238, 242, 254, 269, 339, 340, 605, 608, 641, 644, 650, 652; ζ = 1/2: 155, 160, 164, 167, 190, 191, 196, 201, 209, 213, 226, 236, 248, 249, 261, 265, 341, 341, 598, 602, 640, 644, 651, 654.", "Along (ζ, ζ, 0), ζ = 0: as above; ζ = 1/6: 107, 135, 141, 158, 163, 168, 181, 189, 195, 196, 198, 212, 214, 227, 249, 262, 339 (×2), 613, 616, 642, 646, 648, 650; ζ = 1/4*: 138, 160, 179, 186, 190, 193, 193, 208, 215, 215, 219, 223, 241, 241, 251, 263, 341, 341, 606, 610, 644, 647, 651, 654; ζ = 1/3: 152 (×2), 193, 198 (×2), 205, 214, 215 (×2), 223 (×2), 231, 244, 245 (×2), 252, 342 (×2), 604, 609, 649 (×2), 652 (×2); ζ = 1/2: 155, 160, 164, 167, 190, 191, 196, 201, 209, 213, 226, 236, 248, 249, 261, 265, 341, 341, 598, 602, 640, 644, 651, 654.", "Along (0, 0, ζ), ζ = 0: as above; ζ = 1/8*: 13 (×2), 20, 77 (×2), 120, 147 (×2), 176 (×2), 185 (×2), 194 (×2), 210, 252, 341, 342, 615, 616, 644 (×2), 648 (×2); ζ = 1/4*: 27 (×2), 40, 71 (×2), 110, 151 (×2), 172 (×2), 187 (×2), 193 (×2), 217, 248, 341, 342, 615, 616, 644 (×2), 647 (×2); ζ = 3/8*: 39 (×2), 60, 62 (×2), 95, 156 (×2), 167 (×2), 190 (×2), 192 (×2), 226, 242, 341, 342, 616, 616, 645 (×2), 647 (×2); ζ = 1/2: 51 (×4), 78 (×2), 162 (×4), 191 (×4), 235 (×2), 342 (×2), 616 (×2), 646 (×4)."]}, "run_times": {"this_calculation": ["The learned potential PET-OMAD, relaxation, and finite-displacement phonons in a supercell (192 atoms, 48 displacements): 46 s on 4 vCPUs (AMD EPYC).", "phonopy, phonon spectrum and thermal properties from given force constants (8 atoms): 2 s on 4 vCPUs (AMD EPYC).", "phonopy, phonon dispersion from given force constants (8 atoms): 2 s on 4 vCPUs (AMD EPYC).", "Together these used 3.3 vCPU-minutes."]}}